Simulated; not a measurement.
{"formula": "La2NiOsO6", "space_group": "R-3", "property": "magnetic ordering temperature, exchange couplings and magnons", "method": {"name": "r²SCAN linear response, with a classical Monte Carlo", "program": "The DFT code and UppASD 6.0.2"}, "notes": ["The spins are turned slightly, with all the electrons free to relax, and the energy is mapped on E = −Σ J e·e over pairs of unit vectors, so a positive J favours parallel spins.", "The response leaves out the U with which the crystal was relaxed.", "The Curie–Weiss temperature is much rougher than an ordering temperature, and can have the wrong sign where couplings compete.", "A coupling's neighbours are the number of such pairs that an atom of its first site has, on average.", "With the same couplings, quantum spins S would have mean-field and Curie–Weiss temperatures (S + 1)/S times as large as these classical ones.", "The values leave out spin–orbit coupling.", "The remaining notes are on the crystal's structure and ground state.", "With spin–orbit coupling a gap in r²SCAN+U is usually too narrow, so it needn't be nearer the real one than the gap without.", "The magnetic orders were compared without spin–orbit coupling, which is strong on Os, and can change which is lowest.", "r²SCAN+U can choose the wrong magnetic order, or give one to a crystal that really has none."], "caution": "The crystal's structure or ground state is in some doubt; see the notes after the results.", "values": {"curie_temperature_K": 103, "mean_field_temperature_K": 147, "curie_weiss_temperature_K": -160, "model_keeps_the_order": true, "magnon_bandwidth_meV": 50, "mean_spins_with_what_they_induce_μB": {"Ni": 1.84, "Os": 1.84}, "chief_couplings": [{"pair": "Ni–Os", "distance_Å": 3.95, "neighbours": 6, "spins": "opposed", "J_meV": -6.59}, {"pair": "Ni–Ni", "distance_Å": 5.73, "neighbours": 6, "spins": "parallel", "J_meV": -0.3}, {"pair": "Ni–Ni", "distance_Å": 7.91, "neighbours": 6, "spins": "parallel", "J_meV": -0.97}, {"pair": "Os–Os", "distance_Å": 5.73, "neighbours": 6, "spins": "parallel", "J_meV": 0.3}, {"pair": "Os–Os", "distance_Å": 7.91, "neighbours": 6, "spins": "parallel", "J_meV": 0.41}]}, "structure": {"cell": {"a": 5.732, "c": 12.986}, "sites": [["La", "6c", 0, 0, 0.252], ["Ni", "3a", 0, 0, 0], ["Os", "3b", 0, 0, 0.5], ["O", "18f", 0.0014, 0.4182, 0.2474]], "relaxed_in": "r²SCAN+U (U = 2.4 eV on Ni)", "starting_structure": "a calculated one from the Alexandria database"}, "ground_state": {"method": "r²SCAN+U", "program": "dft", "energy_above_hull_meV_per_atom": 60, "magnetic_order": "ferrimagnetic"}, "notes_on_the_results": {"notes": ["In this calculation it is an insulator.", "All of one atom's couplings add up to: Ni +32.3, Os +43.2 meV. In such a sum each counts as positive where it favours this order. The model fades them out between 7 and 14 Å, and each sum is of the faded ones, though the chief couplings are given whole. In the model, parallel spins lie 40 meV per spin above this order, with the structure held.", "In the model this order is stable against every small turn, so no spiral, canting or other order lies lower.", "The magnons are from linear spin-wave theory without anisotropy, and long waves travel at 14 km/s.", "The response is on a k-mesh of 216 points, with a smearing of 0.05 eV.", "Moments on 4d and 5d elements, here Os, often shrink when they're turned far, which this model leaves out.", "For Cr, Mn, Fe and Ni, r²SCAN's couplings are usually too strong (judging by Alaei et al., arXiv:2504.15764). Classical spins order too low, which partly hides that in the temperature.", "The remaining notes are on the crystal's structure and ground state.", "The crystal has moments on Os, which has no U, and in our tests on such compounds the gap in r²SCAN+U was typically a third of HSE06's."]}, "run_times": {"this_property": ["r²SCAN single point (10 atoms, 5×5×5 k-mesh, spin-polarised, light settings): 13 s on 4 vCPUs (Intel Xeon).", "r²SCAN single point with exchange couplings (10 atoms, 6×6×6 k-mesh, spin-polarised): 4.7 min on 4 vCPUs (Intel Xeon).", "UppASD, classical Heisenberg Monte Carlo temperature scan with the model's ground state and spin waves (2 spins and 190 couplings per cell, supercells of some thousands of spins): 93 s on 2 vCPUs (AMD EPYC).", "Together these used 23 vCPU-minutes."]}}